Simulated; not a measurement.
{"formula": "BaNiRhSb2", "space_group": "I-4m2", "property": "Mössbauer parameters", "of": {"nucleus": "121Sb"}, "method": {"name": "r²SCAN", "program": "dft", "known_error": "In our tests its isomer shifts missed 16 measured ones by 0.5 mm/s on average, and its quadrupole couplings missed 83 measured ones of various elements, three of them Sb's, by 10% in the median."}, "notes": ["The parameters are for atoms at rest. Velocities are for the γ ray of 37.13 keV. The coupling is eQVzz, for the ground level's tabulated quadrupole moment Q of −543 mb (Stone, IAEA, INDC(NDS)-0833, 2021).", "The isomer shift is against InSb, from the density at the nucleus by a straight line that is fitted to the measured shifts of 16 sites. In our tests that line put InSb itself at +0.47 mm/s, and not at zero. How well it ranks similar crystals hasn't been tested.", "Spin–orbit coupling is left out, which can move the gradients at and beside Sb. In our tests it moved some heavy elements' by next to nothing, and Bi's in Bi₂Se₃ by over half."], "values": {"sites": {"Sb": {"isomer_shift_mm_per_s": 0.85, "quadrupole_coupling_mm_per_s": -7.0, "Vzz_1e21_V_per_m2": 16.0, "asymmetry": 0.14, "Vzz_axis": "along c"}}}, "structure": {"cell": {"a": 4.554, "c": 11.616}, "sites": [["Ba", "2a", 0, 0, 0], ["Ni", "2c", 0, 0.5, 0.25], ["Rh", "2d", 0, 0.5, 0.75], ["Sb", "4e", 0, 0, 0.3531]], "relaxed_in": "r²SCAN", "starting_structure": "a calculated one from the Alexandria database"}, "ground_state": {"method": "r²SCAN", "program": "dft", "energy_above_hull_meV_per_atom": 64, "magnetic_order": "none"}, "notes_on_the_results": {"notes": ["By Löwdin's projections, Sb's valence shell holds 1.58 s and 3.51 p electrons, of which the p orbital along the axis of Vzz holds 1.08 electrons, and the two across it 1.22 each on average. These counts move charge from anions to cations, so they compare only between sites with like neighbours, and to about 0.03 electron. In our tests an imbalance of under 0.2 electron followed the gradient poorly. In a few test crystals an s electron was worth about −19 mm/s of shift, and a p electron +1."]}, "run_times": {"this_property": ["r²SCAN single point with electric field gradients (5 atoms, 3,888 k-points): 21 s on 16 vCPUs (AMD EPYC).", "r²SCAN single point with electric field gradients (5 atoms, 1,600 k-points): 29 s on 4 vCPUs (AMD EPYC).", "r²SCAN single point (5 atoms, 864 k-points): 30 s on 4 vCPUs (AMD EPYC).", "Together these used 9.5 vCPU-minutes."]}}